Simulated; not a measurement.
{"formula": "La6As2Se3S", "space_group": "C2/m", "property": "band gap", "method": {"name": "HSE06, without phonons or spin–orbit coupling", "program": "dft", "known_error": "In our tests HSE06 closed several narrow gaps, of up to 0.3 eV, and an optical one of 0.75 eV. A zero can also be false where the real crystal has a lower symmetry."}, "notes": ["The calculation keeps the crystal's symmetry, so it could miss a gap that needs orbitals or charges to order, or atoms to pair."], "structure": {"cell": {"a": 18.774, "b": 4.295, "c": 8.607, "beta": 103.74}, "sites": [["La", "4i", 0.1623, 0, 0.5862], ["La", "4i", 0.1686, 0, 0.0785], ["La", "4i", 0.4987, 0, 0.2606], ["As", "4i", 0.3343, 0, 0.1681], ["Se", "2a", 0, 0, 0], ["Se", "4i", 0.332, 0, 0.666], ["S", "2c", 0, 0, 0.5]], "relaxed_in": "r²SCAN+rVV10", "starting_structure": "a calculated one from the Alexandria database"}, "values": {"band_gap_eV": 0.0}, "ground_state": {"method": "r²SCAN+rVV10", "program": "dft", "energy_above_hull_meV_per_atom": 7, "band_gap_eV": 0.0, "magnetic_order": "none"}, "run_times": {"this_property": ["HSE06 single point with band energies (12 atoms, 80 k-points, bands at 9 k-points): 49 s on 32 vCPUs (AMD EPYC)."]}}